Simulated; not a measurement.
{"film": "amorphous In–Ga–Zn oxide (In:Ga:Zn = 2:1:2)", "defect": "one N in place of an O", "series": "N atoms in place of O in amorphous In–Ga–Zn oxide (In:Ga:Zn = 2:1:2), from site to site", "method": "Plane-wave PAW DFT in our DFT code, at the one k-point (¼, ¼, ¼) and at the film's own fixed lattice. r²SCAN found the structures, with the middle of a smooth cutoff at 330 eV in the searches and then at 540 eV. HSE06, DD-PBE0 and HISS are single points at those structures, at 510 eV. DD-PBE0 has 1/ε∞ = 0.265 of exact exchange, by the film's calculated ε∞, and HISS is a double range-separated hybrid. An even number of electrons was relaxed without spin, and then tested for a lower magnetic state in r²SCAN, but not in the hybrids. \"HSE06, relaxed\" is no single point, but has each structure converged again in HSE06. At each charge DFT relaxed starting structures about the site. Where a first round of those gave a form of the wanted sort, with an even number of electrons, a learned potential proposed more. The lowest form of that sort was taken, which needn't be the lowest in the cell. Where hops were searched, it then settled, step by step, into any lower minimum that it reaches with its charge kept, either over less than 0.2 eV or, if that minimum is no hop away, by a way no higher than its lowest hop. The film wasn't annealed about it. At −1 it's the ion N³⁻ at the chosen O's site, or within 2.5 Å of it. At 0 that N has one hole, and at +1 it's bonded to a neighbouring O, wherever the two then lie. A lone N with two holes, or one that is bonded to several O, wasn't searched. A single hole counts as trapped if two atoms have at least 0.45 of its spin in r²SCAN, by Hirshfeld's moments. r²SCAN tends to spread a hole, and to distort the film too little about it. It may find none where a hybrid would, and the hybrids' single points may bind one too weakly. That, or a missed form, would make the correlation energy U too low. A formation energy has the Fermi level at the same method's conduction edge, counts N from ½N₂ and O from ½O₂ at rest, and has Kumagai and Oba's correction for a charge's images. A level (q/q′) is the Fermi level at which those charges' lowest forms tie. Unless they say otherwise, levels are counted from the same method's conduction edge in the perfect cell, with its atoms at rest, so a positive one is in the band. The valence edge is that cell's highest filled level, and a level under it means that the holes would rather be in the band. Two charges' forms may lie at different places, and what is calculated from both then includes the energy of that move. The edges are from a 2×2×2 mesh through Γ. Electrons that spread over more than a quarter of the atoms are the band's, and give no value. Atoms' charges and spins, lengths and harmonic wavenumbers are r²SCAN's, the last with all but the defect's own atoms held. A free energy adds the ideal gases, those atoms' modes and an O₂'s spin states, less the chosen O's three modes for each O of the film that those atoms include or replace, and no other change in the film's vibrations or edges. To see whether the glass itself had relaxed, each of r²SCAN's forms was undone and relaxed, which can miss a gain. A form one hop away wasn't, and may include one. It's the end of a hop that was recorded, and others may end lower. In, Ga and Zn count as bonded to O, F or N within 2.65, 2.35 and 2.5 Å, and to Cl within 0.35 more. Two anions are bonded within 2.1 Å, or 2.3 with Cl. A metal's count of O leaves out an added O₂. Its bond to O is broken or made if it passes that length by 0.15 Å on both sides. Coordinates are in Å from the middle of the defect's anions, or from the O that has most of a lone hole, as are a form's distances to the chosen site and to other forms. The film's change leaves out any atom that is added or taken out, with its bonds.", "film's_making": "The film is modelled by 7 cubic, periodic and stoichiometric cells of 161 atoms, with no surface and no hydrogen of their own. A learned potential cooled each from a melt, at 10 K/ps from 1,900 to 700 K, at no pressure. 1 more of this film's cells was dropped for beginning to crystallise. r²SCAN relaxed the cells to zero pressure, though a cube keeps a shear stress of about 1 GPa, and aged them: it put a vacancy (neutral, and +2) or a proton at each O, or a hydride beside each metal atom, relaxed, undid that and relaxed again, and kept any form that was over 0.04 eV lower with no O–O or metal–metal bond. A wider search can still find lower ones. A sputtered or ALD film isn't made so, and its structure may differ.", "known_errors": "At 30 sites of ten such defects in three compositions, r²SCAN's search was repeated with up to twice the starts and other random shakes. Of their 55 forms, 51 kept their energy within 0.05 eV. The other four differed by 0.3 to 0.5 eV (20 to 35% of r²SCAN's mean gap), two each way, so a search can miss a lower form. In cells four times as large, relaxed again in r²SCAN at the lower cutoff and with no new search, 55 formation energies moved by 0.13 eV, and 39 levels by 0.12 (root mean squares; both about 9% of that gap). Those of charged added O, of two holes and of two trapped electrons moved by up to 0.5. At the same structures, 16 r²SCAN levels differed in VASP by 0.04 eV, and 47 formation energies by 0.08 (root mean squares; 3 and 6% of that gap). From each method's conduction edge, 27 two-electron levels of added O, and of N, F or Cl in an O's place, lay on average 0.60 eV higher in r²SCAN than in the RPA with G₀W₀'s edge, and 0.42 higher in HSE06 (20 and 14% of G₀W₀'s gap). DD-PBE0's and HISS's differed from the RPA's by 2 and 4% of it (root mean squares).", "lab_check": "No energy or level of this defect in an amorphous film was compared with a measurement, so those and their trends with composition are unchecked. In crystals, the enthalpies of making Zn₃N₂, GaN and InN from their metals' oxides and N₂, with O₂ given off, were compared with measured ones, at 298 K and with r²SCAN's harmonic modes. HSE06's were 8% too low (0.39 eV for each N; a root mean square), which misses our bar of 0.2 eV, DD-PBE0's 8%, r²SCAN's 6% and HISS's 3%. HSE06's changes between metals were off by 22% of the measured changes, within our bar of 50%. In crystalline ZnO, the (0/−1) level's depth under the conduction edge was compared with a measured optical threshold. HSE06's was 45% too shallow (0.95 eV), which misses our bar of 0.3 eV, r²SCAN's 72%, DD-PBE0's 30% and HISS's 27%, though a threshold can overstate a level's depth. There HSE06 puts most of the neutral form's hole on N, as is observed. The level's change between oxides is unchecked. HSE06's gap of amorphous InGaZnO₄ is 21% under measured ones, and DD-PBE0's and HISS's are 8 to 9% over.", "cell": {"atoms": "In28 Ga14 Zn28 O91", "side_Å": 12.72, "film's_density_g/cm³": 6.03}, "site": "cell 4, site 157 (InGa2), an O that was chosen at random, apart from its cell's others", "that_O_in_the_perfect_film": {"its_metals_(and_how_many_O_each_has)": "Ga at 1.78 Å (4 O), Ga at 1.91 Å (5 O), In at 2.15 Å (6 O)", "Bader_charge_e": -1.32, "electron's_potential_energy_over_the_mean_at_O_eV": 0.33, "atoms_within_3.5_Å_of_it_xyz": "O 0.00 0.00 0.00; Ga 0.51 -0.13 1.70; Ga 0.60 1.20 -1.35; In -1.72 -0.99 -0.81; O -0.82 0.41 -2.34; O 0.51 2.71 -0.11; O 2.33 0.42 -1.50; O -1.20 -2.63 0.47; O -0.95 -0.66 2.72; O 1.53 -1.63 2.02; O 1.11 1.34 2.63; O -3.09 0.00 0.64; O -0.89 -2.37 -2.24; Zn 2.63 -1.49 -1.57; Ga 0.20 2.84 1.96; Zn -2.78 2.02 0.38"}, "cell's_gap_eV": {"r²SCAN": 1.25, "HSE06": 2.37, "DD-PBE0": 3.21, "HISS": 3.31, "HSE06, relaxed": 2.43}, "calculated_static_permittivity_in_the_correction": 13.2, "charges": [{"charge": "+1", "starting_structures": "33", "it_is": "N bonded to an O", "bonds": ["O–N at 1.506 Å"], "its_anions": [{"atom": "O", "its_metals_(and_how_many_O_each_has)": "Ga at 2.00 Å (5 O), In at 2.16 Å (5 O)", "Bader_charge_e": -0.9}, {"atom": "N", "its_metals_(and_how_many_O_each_has)": "Ga at 1.88 Å (3 O), Ga at 1.91 Å (3 O)", "Bader_charge_e": -0.91}], "from_the_chosen_site_Å": 1.98, "film's_change": {"furthest_move": "O by 0.73 Å", "move_over_0.5_Å": "4 O", "bonds_broken": "1 Ga–O and 1 Zn–O", "bonds_made": "1 In–O"}, "atoms_within_3.5_Å_xyz": "O 0.24 0.71 0.11; N -0.24 -0.71 -0.11; Ga 0.46 -1.03 -1.83; Ga 0.34 -1.78 1.36; Ga -0.03 1.03 2.07; In -0.86 2.03 -1.19; O -1.82 0.72 1.79; Zn -2.68 -0.07 0.23; O 0.89 -0.54 2.67; O -2.37 0.57 -1.68; O 1.69 1.93 1.74; O 0.83 0.32 -3.07; O -1.06 -1.87 -2.46; In 2.44 2.20 -0.23; O 2.14 -1.77 -1.81; O 0.99 2.88 -1.59", "its_own_atoms'_wavenumbers_cm⁻¹": [832, 738, 482, 416, 366, 293], "highest_filled_Kohn–Sham_level,_where_it's_over_the_valence_edge_and_lies_at_the_defect,_from_the_conduction_edge_eV": {"r²SCAN": -0.72, "HSE06": -1.68, "DD-PBE0": -2.51, "HISS": -2.56, "HSE06, relaxed": -1.61}, "formation_energy_eV": {"r²SCAN": 5.23, "HSE06": 5.33, "DD-PBE0": 5.72, "HISS": 5.99, "HSE06, relaxed": 5.37}, "of_which_the_images'_correction_in_r²SCAN_eV": 0.07, "to_add_for_a_free_energy_eV": {"against": "1 bar of N₂ and 0.2 bar of O₂", "100 °C": -0.05}}, {"charge": "0", "starting_structures": "8, of which 1 shared their charge with a band, or had no bond to hold it", "its_anions": [{"atom": "N", "its_metals_(and_how_many_O_each_has)": "Ga at 1.83 Å (3 O), Ga at 1.94 Å (4 O), In at 2.17 Å (5 O)", "Bader_charge_e": -1.15, "spin": 0.78}], "atoms_with_at_least_0.1_of_the_hole's_spin": [{"atom": "N", "its_metals_(and_how_many_O_each_has)": "Ga at 1.83 Å (3 O), Ga at 1.94 Å (4 O), In at 2.17 Å (5 O)", "Bader_charge_e": -1.15, "spin": 0.78, "is_the_defect's_own_atom": true}], "from_the_chosen_site_Å": 0.12, "film's_change": {"furthest_move": "O by 0.08 Å"}, "atoms_within_3.5_Å_xyz": "N 0.00 0.00 0.00; Ga 0.58 -0.21 1.73; Ga 0.67 1.14 -1.41; In -1.69 -1.08 -0.84; O -0.75 0.34 -2.44; O 0.57 2.66 -0.12; O 2.39 0.32 -1.54; O -0.89 -0.76 2.73; O -1.14 -2.72 0.45; O 1.60 -1.72 1.99; O -3.08 -0.08 0.65; O 1.17 1.26 2.67; Zn -2.72 1.94 0.36; Ga 0.27 2.76 1.95; O -1.54 2.41 1.80; O -0.80 -2.44 -2.26", "formation_energy_eV": {"r²SCAN": 4.82, "HSE06": 4.88, "DD-PBE0": 4.88, "HISS": 4.96}}, {"charge": "−1", "starting_structures": "25", "it_is": "a nitride ion", "its_anions": [{"atom": "N", "its_metals_(and_how_many_O_each_has)": "Ga at 1.82 Å (3 O), Ga at 1.95 Å (4 O), Zn at 2.05 Å (3 O), In at 2.19 Å (5 O)", "Bader_charge_e": -1.58}], "from_the_chosen_site_Å": 0.62, "film's_change": {"furthest_move": "Zn by 0.79 Å", "move_over_0.5_Å": "1 Zn", "bonds_broken": "1 Zn–O"}, "atoms_within_3.5_Å_xyz": "N 0.00 0.00 0.00; Ga 0.12 0.18 1.81; Ga 0.23 1.55 -1.16; Zn 1.59 -1.00 -0.83; In -2.02 -0.60 -0.59; O -1.26 0.82 -2.17; O 2.03 0.90 -1.44; O 1.10 -1.32 2.40; O -1.69 -2.33 0.67; O 0.05 3.04 0.10; O -1.38 -0.31 2.85; O -1.35 -2.03 -2.07; O 0.61 1.65 2.84", "its_own_atoms'_wavenumbers_cm⁻¹": [776, 537, 463], "highest_filled_Kohn–Sham_level,_where_it's_over_the_valence_edge_and_lies_at_the_defect,_from_the_conduction_edge_eV": {"r²SCAN": -0.68, "HSE06": -1.57, "DD-PBE0": -2.38, "HISS": -2.35}, "formation_energy_eV": {"r²SCAN": 4.7, "HSE06": 4.52, "DD-PBE0": 4.19, "HISS": 4.43}, "of_which_the_images'_correction_in_r²SCAN_eV": 0.11, "to_add_for_a_free_energy_eV": {"against": "1 bar of N₂ and 0.2 bar of O₂", "100 °C": -0.04}}], "between_the_charges'_forms_in_r²SCAN_Å": {"+1 and 0": 1.9, "+1 and −1": 2.4, "0 and −1": 0.7}, "levels_from_the_conduction_edge_eV": {"(+1/−1)": {"r²SCAN": -0.26, "HSE06": -0.41, "DD-PBE0": -0.76, "HISS": -0.78}, "(+1/0)": {"r²SCAN": -0.41, "HSE06": -0.45, "DD-PBE0": -0.83, "HISS": -1.03}, "(0/−1)": {"r²SCAN": -0.11, "HSE06": -0.36, "DD-PBE0": -0.7, "HISS": -0.54}}, "those_levels_over_the_valence_edge_eV": {"(+1/−1)": {"r²SCAN": 0.99, "HSE06": 1.97, "DD-PBE0": 2.45, "HISS": 2.52}, "(+1/0)": {"r²SCAN": 0.85, "HSE06": 1.92, "DD-PBE0": 2.38, "HISS": 2.28}, "(0/−1)": {"r²SCAN": 1.14, "HSE06": 2.01, "DD-PBE0": 2.52, "HISS": 2.77}}, "correlation_energy_U,_the_second_electron's_level_less_the_first's_eV": {"r²SCAN": 0.3, "HSE06": 0.09, "DD-PBE0": 0.13, "HISS": 0.49}, "stablest_of_these_charges_at_the_conduction_edge,_before_any_hop": {"r²SCAN": "−1", "HSE06": "−1", "DD-PBE0": "−1", "HISS": "−1"}, "those_methods_agree_on_it": true, "formation_energy_of_this_site's_bare_vacancy,_before_any_settling_elsewhere,_by_charge_eV": {"+2": {"r²SCAN": 2.64, "HSE06": 2.81, "DD-PBE0": 3.57, "HISS": 3.96, "HSE06, relaxed": 2.92}, "0": {"r²SCAN": 3.49, "HSE06": 3.19, "DD-PBE0": 3.24, "HISS": 3.62, "HSE06, relaxed": 3.21}}, "energy_of_filling_it_from_½N₂,_with_electrons_at_the_conduction_edge_eV": {"from charge 0 to −1": {"r²SCAN": 1.21, "HSE06": 1.32, "DD-PBE0": 0.95, "HISS": 0.8}, "from charge +2 to −1": {"r²SCAN": 2.06, "HSE06": 1.71, "DD-PBE0": 0.62, "HISS": 0.46}}, "notes": ["At charge 0, relaxing in HSE06 led to another structure, with a move of 0.7 Å, so that has no value.", "At charge −1, relaxing in HSE06 led to another structure, with a move of 0.7 Å, so that has no value.", "HSE06's relaxation of the perfect film moved an atom by 0.7 Å, so its formation energies may include a change of the film's own."], "note_on_the_runs": "A run of rough relaxations has up to four, with the time of all and the steps of the longest.", "run_times": ["rough r²SCAN relaxations of a search, in our DFT code, 33 runs (161 atoms): 77 to 2,980 s each on 4 vCPUs (AMD EPYC, Intel Xeon).", "relaxations with a learned potential, and not DFT, 2 runs (161 atoms): 5 s each on one shared H100.", "r²SCAN relaxation and single point, in our DFT code, 3 runs (161 atoms): 137 to 613 s each on 8 vCPUs (AMD EPYC, Intel Xeon).", "single points in HSE06, DD-PBE0, HISS, with the search for lower states, in our DFT code, 3 runs (161 atoms): 39 to 89 s each on one H100.", "HSE06 relaxation and single point, in our DFT code, 3 runs (161 atoms): 24 to 48 s each on one H100.", "r²SCAN force constants by finite differences, in our DFT code, 3 runs (161 atoms): 172 to 1,059 s each on 8 vCPUs (AMD EPYC, Intel Xeon).", "the molecule N₂ in each method, with its modes, in our DFT code (2 atoms): 119 s on 8 vCPUs (AMD EPYC).", "the molecule O₂ in each method, in our DFT code (2 atoms): 48 s on one H200.", "rough r²SCAN relaxations of a search, in our DFT code (161 atoms): 46 s on 8 vCPUs (AMD EPYC).", "r²SCAN relaxation and single point, in our DFT code (161 atoms): 18 s on one H200.", "single points in HSE06, DD-PBE0, HISS, with the search for lower states, in our DFT code (161 atoms): 37 s on one H200.", "HSE06 relaxation and single point, in our DFT code (161 atoms): 30 s on one H200.", "single points in r²SCAN, HSE06, DD-PBE0, HISS, with the search for lower states, in our DFT code (161 atoms): 116 s on one H200.", "single points in HSE06, with the search for lower states, in our DFT code (161 atoms): 42 s on one H200."]}